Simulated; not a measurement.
{"formula": "FeNi2Au", "space_group": "I4/mmm", "property": "relaxed structure and formation energy", "method": {"name": "r²SCAN", "program": "our DFT code", "known_error": "On magnetic metals in our tests, it missed measured formation enthalpies by 0.08 eV per atom and volumes by 2% on average. Its competing phases and elements may have used any of our builds. Put on one zero, their energies agreed within 0.13 meV per atom in nine of ten, but about one magnetic run in fifty ended in another state."}, "notes": ["A learned potential took the relaxation's first steps, and DFT finished it. No distortion of lower symmetry was looked for, except any that an order of spins or orbitals brings, so the crystal may be unstable against one.", "The values with spin–orbit coupling rest on a further run, with no atom moved and the spins started along c. All the others leave it out. In our tests on six compounds, our DFT code and VASP differed by 0.01 eV per atom on average in the coupling's effect on the formation energy.", "The hull is built from a list of measured and predicted phases of these elements, in the same method. Most of those were relaxed by a learned potential and then loosely by DFT, which in a few left the potential's cell as it was.", "In our tests the cohesive energies of 22 transition metals missed by 0.4 eV per atom on average, and a compound carries its elements' errors in proportion.", "The states at the Fermi level are averaged over about 0.1 eV.", "The formation energy is relative to ferromagnetic bcc Fe, ferromagnetic fcc Ni and fcc Au.", "Our list of phases has no other structure of this formula, so none was compared.", "r²SCAN puts the magnetic metals Cr, Fe and Co too low in energy beside many of their compounds, so one that has been made can seem unstable, most of all where that element is among its competing phases. In our tests, the formation energies of CoSb, Co₂P, Zr₂Co, HfCo₂, FeGe, FeSi and Cr₃Si lay about 0.1 to 0.2 eV per atom above measured ones, but those of Pt's alloys with Cr or Fe (CrPt₃, FePt, FePt₃ and Fe₃Pt) lay about as far below.", "r²SCAN can give a metal moments that are too large, or that the real one lacks, and can choose the wrong order."], "values": {"formation_energy_eV_per_atom": 0.003, "energy_above_hull_meV_per_atom": 94, "cohesive_energy_eV_per_atom": 4.35, "band_gap_eV": 0.0, "states_at_fermi_level_per_eV_per_atom": 0.51, "unenhanced_sommerfeld_coefficient_mJ_per_K2_per_mol_of_atoms": 1.19, "density_g_per_cm3": 12.15, "volume_Å3_per_atom": 12.65, "magnetic_order": "ferromagnetic", "kind_of_order_is_decided_in_this_method": true, "net_moment_μB_per_formula_unit": 4.41, "formation_energy_with_spin_orbit_eV_per_atom": -0.016, "band_gap_with_spin_orbit_eV": 0.0, "states_at_fermi_level_with_spin_orbit_per_eV_per_atom": 0.53, "dimensions_of_bonding": 3, "is_polar": false, "nearest_neighbours_Å": {"Fe–Ni": 2.59, "Ni–Au": 2.59}, "neighbours": {"Fe": "8 Ni at 2.59 Å and 4 Au at 2.66 Å [cuboctahedron]", "Ni": "4 Fe at 2.59 Å, 4 Au at 2.59 Å and 4 Ni at 2.66 Å [cuboctahedron]", "Au": "8 Ni at 2.59 Å and 4 Fe at 2.66 Å [cuboctahedron]"}, "shortest_distances_of_other_pairs_Å": {"Fe–Fe": 3.77, "Au–Au": 3.77}, "lowest_mixture_of_other_formulas": [{"formula": "FeNi3", "space_group": "Pm-3m", "share_of_atoms": 0.5, "formation_energy_eV_per_atom": -0.13, "structure_is_from": "the Materials Project"}, {"formula": "FeNi", "space_group": "P4/mmm", "share_of_atoms": 0.25, "formation_energy_eV_per_atom": -0.105, "structure_is_from": "the Materials Project"}, {"formula": "Au", "share_of_atoms": 0.25}], "energy_above_that_mixture_meV_per_atom": 94}, "structure": {"cell": {"a": 3.766, "c": 7.136}, "sites": [["Fe", "2a", 0, 0, 0], ["Ni", "4d", 0, 0.5, 0.25], ["Au", "2b", 0, 0, 0.5]], "relaxed_in": "r²SCAN", "before_relaxation": {"source": "a calculated one from the Alexandria database", "space_group": "I4/mmm", "cell": {"a": 3.793, "c": 7.221}, "sites": [["Fe", "2a", 0, 0, 0], ["Ni", "4d", 0, 0.5, 0.25], ["Au", "2b", 0, 0, 0.5]]}}, "run_times": {"relaxation_and_ground_state": ["The learned potential PET-OMat, first guess at the structure, which DFT may not use (4 atoms): 12 s on 4 vCPUs (AMD EPYC).", "Our DFT code, r²SCAN single point, 10 runs: from 7 s (4 atoms, 600 k-points, light settings) to 48 s (16 atoms, 200 k-points, spin-polarised, light settings) on 4 vCPUs (Intel Xeon), summing to 3.1 min.", "Our DFT code, r²SCAN single point, 3 runs (spin-polarised): from 20 s to 77 s (both of those: 16 atoms, 256 k-points, light settings) on 16 vCPUs (Intel Xeon), summing to 2.2 min.", "Our DFT code, r²SCAN relaxation (4 atoms, 800 k-points, spin-polarised, 5 steps): 27 s on 4 vCPUs (Intel Xeon).", "Our DFT code, r²SCAN relaxation, 3 runs (spin-polarised): from 18 s (8 atoms, 384 k-points, 5 steps) to 32 s (8 atoms, 400 k-points, 6 steps) on 16 vCPUs (Intel Xeon), summing to 76 s.", "Our DFT code, r²SCAN single point with band energies (4 atoms, 4,500 k-points, bands at 336 k-points, spin-polarised): 17 s on 16 vCPUs (Intel Xeon).", "Our DFT code, r²SCAN single point with density of states (4 atoms, 15×15×15 k-mesh, spin-polarised): 15 s on 16 vCPUs (Intel Xeon).", "Our DFT code, r²SCAN+SOC single point with density of states (4 atoms, 15×15×15 k-mesh): 31 s on 16 vCPUs (Intel Xeon).", "Together these used 87 vCPU-minutes."]}}